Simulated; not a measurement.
{"formula": "Ca4GeN4", "space_group": "P2_1/c", "property": "surface energy and band edges", "of": {"face": "(0 0 1)", "termination": "Ca, with N at 0.83 Å beneath it as cut"}, "method": {"name": "r²SCAN on a slab, with HSE06 for the band edges that are marked so", "program": "dft", "known_error": "In our tests on ten faces, ionisation energies were on average 0.4 eV off in HSE06 and 0.8 in r²SCAN, and up to 1.1 and 1.7 too low (MgO), and seven faces' affinities 0.3 and 0.4 eV off on average, and up to 0.9 and 1.2; the surface energy is untested."}, "notes": ["The band edges are the crystal's own, and leave out the face's states in the gap.", "The cut isn't flat, but goes round some atoms.", "The cut breaks 18.0 Ca–N (2.37 to 2.64 Å) bonds per nm², for the two new faces together.", "The slab is bare and stoichiometric. A learned potential (PET-OMat) chose its cut and starting positions, from which r²SCAN relaxed it, with its middle held. A reconstruction may have been missed.", "The remaining notes are on the crystal's structure and ground state.", "The gap in r²SCAN is typically 20 to 30% too narrow, by our tests."], "caution": "Some of these results are doubtful; see the notes after them.", "values": {"surface_energy_J_per_m2": 0.99, "ionisation_energy_eV": 2.27, "electron_affinity_eV": 0.43, "ionisation_energy_hse06_eV": 2.59, "electron_affinity_hse06_eV": 0.13, "gap_at_face_eV": 1.11, "empty_surface_states_below_conduction_bottom_eV": 0.74, "tensile_surface_stress_averaged_over_directions_N_per_m": 0.8, "outer_atoms_move_out_from_slab_middle_A": {"Ca": -0.21}}, "structure": {"cell": {"a": 9.232, "b": 6.027, "c": 11.107, "beta": 116.35}, "sites": [["Ca", "4e", 0.0476, 0.0766, 0.3793], ["Ca", "4e", 0.155, 0.0837, 0.1547], ["Ca", "4e", 0.3533, 0.656, 0.2303], ["Ca", "4e", 0.4222, 0.2443, 0.4557], ["Ge", "4e", 0.2304, 0.6405, 0.4473], ["N", "4e", 0.0884, 0.7466, 0.5144], ["N", "4e", 0.1643, 0.0846, 0.8135], ["N", "4e", 0.3024, 0.612, 0.8839], ["N", "4e", 0.4036, 0.5188, 0.6096]], "relaxed_in": "r²SCAN", "starting_structure": "a measured one from the Crystallography Open Database", "slab": {"atoms": 108, "thickness_A": 29.9, "surface_cell": {"a": 6.03, "b": 9.23, "gamma": 90.0}}}, "ground_state": {"method": "r²SCAN", "program": "dft", "energy_above_hull_meV_per_atom": 0, "magnetic_order": "none"}, "notes_on_the_results": {"notes": ["The lowest of the face's empty states lies only 1.17 eV under the vacuum level, and so may reach well outside the face."]}, "run_times": {"this_property": ["The learned potential PET-OMat, first guess at the structure, which DFT may not use (36 atoms): 10 s on 4 vCPUs (AMD EPYC).", "The learned potential PET-OMat, screening and relaxations of candidate slabs, 4 runs: from 42 s (at most 128 atoms, 1 face) to 12 min (at most 128 atoms, 13 faces) on 16 vCPUs (AMD EPYC), summing to 19 min.", "r²SCAN relaxation in a fixed cell, 6 runs (6 k-points, cell with vacuum): from 35 s (72 atoms, 5 steps) to 65 s (108 atoms, 5 steps) on 16 vCPUs (AMD EPYC), summing to 5.1 min.", "r²SCAN single point, 10 runs: from 15 s (36 atoms, 36 k-points) to 86 s (108 atoms, 12 k-points, cell with vacuum) on 16 vCPUs (AMD EPYC), summing to 6.9 min.", "r²SCAN single point, 2 runs (36 atoms, 24 k-points): 28 s each on 4 vCPUs (AMD EPYC).", "r²SCAN single point with band energies, 3 runs (108 atoms, bands at 14 k-points, cell with vacuum): from 2.1 min (8 k-points) to 2.9 min (12 k-points) on 16 vCPUs (AMD EPYC), summing to 7.4 min.", "r²SCAN single point with band energies, 2 runs (36 atoms, bands at 1 k-point): 19 s (18 k-points) and 22 s (16 k-points) on 4 vCPUs (AMD EPYC).", "HSE06 single point (36 atoms, 16 k-points): 27 s on 32 vCPUs (AMD EPYC).", "HSE06 single point, 3 runs (72 atoms, 4 k-points, cell with vacuum): 96 s to 2.2 min each on 16 vCPUs (AMD EPYC), summing to 5.8 min.", "Together these used 12 vCPU-hours.", "These runs were for 3 cuts of its faces together."]}}